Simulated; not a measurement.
{"formula": "LaSb3O9", "space_group": "Cmcm", "property": "point defect", "of": {"defect": "Ni on Sb's site", "site": ["Sb", "8f", 0, 0.3783, 0.5917]}, "method": {"name": "r²SCAN supercell at one k-point, searched from several starting structures in PBEsol, relaxed in VASP, given its energies by single points in our DFT code, corrected for its size, and set against HSE06's band edges", "program": "VASP 6.6.1 for the supercells' structures, with our DFT code for their energies, our DFT code for the band edges and the permittivity, and pydefect 0.10.1 for the correction", "known_error": "Twenty-nine levels of Ti to Cu, nearly all in tetrahedral semiconductors, were 0.2 eV from measured ones on average, but both in gaps of over 3.5 eV were 0.8 too high, and localised holes were up to 0.8 eV too deep; formation energies were 0.5 eV off for Schottky and Frenkel pairs, nearly all in halides, and a like calculation of neutral oxygen vacancies was 0.8 eV off. All those tests but the oxygen vacancies' had VASP's energies for the supercells, and not our DFT code's. The cells weren't relaxed again in our DFT code, which would usually change the energies only slightly. A capture's relaxation and emission peak are more sensitive to that."}, "notes": ["O₂ is taken as no richer than at 1000 K and 1 bar, and all else is at 0 K.", "The remaining notes are on the crystal's structure and ground state.", "The gap in r²SCAN is typically 20 to 30% too narrow, by our tests."], "caution": "Some of these results are doubtful; see the notes after them.", "values": {"host_band_gap_eV": 3.51, "stable_charges": [1, 0, -1, -2, -3], "further_charges_may_be_stable": true, "transition_levels": [{"charges": "+1/0", "above_valence_band_eV": null, "below_conduction_band_eV": null}, {"charges": "0/-1", "above_valence_band_eV": 1.24, "below_conduction_band_eV": 2.27, "kind": "hole localised at the defect"}, {"charges": "-1/-2", "above_valence_band_eV": 2.64, "below_conduction_band_eV": 0.87}, {"charges": "-2/-3", "above_valence_band_eV": 3.35, "below_conduction_band_eV": 0.16}], "formation_energy_with_fermi_level_at_valence_band_top_eV": {"+1": 3.26, "0": 4.02, "-1": 5.26, "-2": 7.9, "-3": 11.25}, "formation_energy_with_fermi_level_in_mid_gap_eV": 3.5, "growth_for_these_energies": {"favours_the_defect": "most", "chemical_potentials_from_elements_at_0_K_eV": {"Ni": -1.88, "Sb": -2.59}, "in_equilibrium_with": ["O₂ gas at 1000 K and 1 bar", "solid LaSbO₄ from the Materials Project", "solid NiSb₂O₆ from the Materials Project"]}, "unpaired_electrons": {"+1": 2, "0": 1, "-1": 0, "-2": 1, "-3": 2}, "capture_of_a_carrier": {"charge_before": 0, "captures": "electron", "zero_phonon_line_eV": 2.27, "relaxation_energy_eV": 0.92, "mean_phonon_energy_meV": 55, "huang_rhys_factor": 16.8, "classical_barrier_to_nonradiative_capture_eV": 0.49, "emission_peak_if_radiative_eV": 1.35, "emission_width_at_300_K_eV": 0.6}}, "structure": {"cell": {"a": 6.556, "b": 8.894, "c": 11.816}, "sites": [["La", "4c", 0, 0.2552, 0.25], ["Sb", "4a", 0, 0, 0], ["Sb", "8f", 0, 0.3783, 0.5917], ["O", "4c", 0, 0.5607, 0.25], ["O", "8f", 0, 0.1638, 0.6151], ["O", "8f", 0, 0.3961, 0.074], ["O", "16h", 0.196, 0.112, 0.0984]], "relaxed_in": "r²SCAN", "starting_structure": "a measured one from the Crystallography Open Database"}, "ground_state": {"method": "r²SCAN", "program": "our DFT code", "energy_above_hull_meV_per_atom": 0, "magnetic_order": "none"}, "notes_on_the_results": {"notes": ["Charges from +3 to −3 were calculated, in a supercell of 104 atoms whose images lie 11.0 Å apart. There, at one mean-value k-point, away from Γ, VASP relaxed 32 defect structures with PBEsol, and then, with r²SCAN, the best at each charge that the defect held. A relaxation stops, often at its first step in the second functional, once it is predicted to gain under 4 meV more in the first or 8 meV in the second, and that gain is counted. One that runs out of steps may have up to 50 meV left. The size correction (after Kumagai and Oba) uses a static permittivity of 12.7 to 19.9 by axis. Of two sites it is on the one that is lowest at a charge of −3, by 0.61 eV in PBEsol. Its other charges were started only there, and on another site its levels may differ.", "Aligned by the mean electrostatic potential, HSE06's valence-band top lies 0.87 eV below r²SCAN's, and its conduction-band bottom 0.28 eV above r²SCAN's, whose gap is 2.37 eV with the supercell's settings. These values leave out spin–orbit coupling, which hardly changes the ground state's gap. Unless it is said below, a deep level stays put while those edges move, so its depth changes by that edge's shift.", "The formation energies and levels are from single points in our DFT code with r²SCAN, at the same k-point, on the structures that VASP relaxed: the perfect cell's and the defect's at charges of +3, +2, +1, 0, −1, −2 and −3, and also as the trapped hole distorts it. The elements' energies are our DFT code's too, as the chemical potentials are. The structures, the spins, the orbitals that decide which states count and the relaxation that follows a capture are VASP's. So are r²SCAN's own gap and band edges above, and the energy by which the perfect crystal traps a carrier, which therefore compares only roughly with the energies here.", "The level (+1/0) isn't settled, since if the localised hole comes out too deep, it comes out too near the valence band. The crossing (+1/−1) doesn't depend on that, and lies 1.00 eV above the valence-band top. At the level (0/−1) the hole is localised on a single O (one with 1 Ni and 1 Sb neighbours). Its energy is taken from the orbital that it empties, in the distorted cell with that orbital filled, since r²SCAN would spread it out, and moves with the valence-band top from r²SCAN to HSE06.", "At a charge of −3, with two unpaired electrons and 84% of the atoms' spin on one Ni, it has 6 O at 1.99 to 2.06 Å, where Sb had 6 O at 1.93 to 2.02 Å. At a charge of −2, with one unpaired electron and 75% of the atoms' spin on one Ni, it has 6 O at 1.87 to 2.04 Å, where Sb had 6 O at 1.93 to 2.02 Å. At a charge of −1, it has 6 O at 1.85 to 1.91 Å, where Sb had 6 O at 1.93 to 2.02 Å. At a charge of +1, with two unpaired electrons and 36% of the atoms' spin on one O, it has 6 O at 1.83 to 1.91 Å, where Sb had 6 O at 1.93 to 2.02 Å. At a charge of +2, with one unpaired electron and 78% of the atoms' spin on four O, it has 6 O at 1.79 to 1.93 Å, where Sb had 6 O at 1.93 to 2.02 Å, and lies 0.3 Å off the site, and 2 O atoms have moved 0.8 Å off their sites, and two O have formed a bond of 1.39 Å. At a charge of 0 the defect has the localised hole. 72% of its orbital is on one O, with 11% on one Ni nearby. The O's bond to Ni, of 1.89 Å, shortens by 0.04 Å, and its bond to Sb, of 1.97 Å, lengthens by 0.13 Å.", "At a charge of 0 the defect can capture an electron from the conduction-band bottom, which frees 2.27 eV. The atoms then move, by 3.1 amu^½ Å in mass-weighted distance, and give 0.92 eV to phonons, so the emission peaks at 1.35 eV. Of that relaxation, 0.34 eV is the correction for the cell's size, mostly for the ions' polarisation beyond it. The motion and its forces are only those within the cell. By the forces that set off that motion, the phonons' mean energy is 55 meV, and so the Huang–Rhys factor is 17. That makes the band 0.53 eV wide at half its height in the cold, and 0.60 eV at 300 K. The two states' parabolas cross 0.49 eV up, which is the classical barrier to capture without light. Any error in HSE06's gap passes into these energies. Stiff modes rule the phonons' mean energy, so the Huang–Rhys factor is a lower bound. This isn't the light of a transition within Ni's own d or f shells, which wasn't calculated. In our tests in GaN, this method's emission peaks were 0.15 to 0.9 eV too low.", "At a charge of 0 at least one starting structure didn't settle, or rearranged the whole cell, and is left out. Where Ni has a partly filled d or f shell, its levels are less sure, since r²SCAN misplaces such a shell. That near the conduction-band bottom, and at so high a charge, (−2/−3) may not lie in the gap at all, given the error of the correction for the cell's size.", "At a charge of +2 the last hole lies on the host, is repelled by the defect, and is bound by less than the valence-band top moves from r²SCAN to HSE06, so that charge isn't counted. By this method a hole also traps itself in the perfect crystal, by 0.43 eV, so no more than the rest of its depth binds it to the defect. Whether a charge more positive than +1 is stable isn't known, since that turns on an energy that this method can't give.", "These numbers aren't settled, and are only for information. With the Fermi level at the valence-band top, the formation energy came out at 3.99 eV at a charge of +3 and 2.61 eV at +2. Counted from the valence-band top, the runs put the level (+2/+1) at 0.65 eV and the level (+1/0) at 0.76 eV.", "The level (−2/−3) lies inside r²SCAN's own conduction band, and would leave the gap if it moved with that edge to HSE06's. The charge 0 is stable by only 0.24 eV, which is within this method's error, so it may not be stable at all. Only the nearest neighbours are listed, so longer bonds may be left out. HSE06 often makes so wide a gap too narrow, by a few tenths of an eV or, in the widest, by over 2 eV, so levels may lie further from one edge or both than is given, and one just inside the true gap may be missed. The edges' error also passes into the formation energies of charged states, and of those with a shallow or localised carrier.", "The remaining notes are on the crystal's structure and ground state.", "The crystal's relaxation began in space group P2_1/m with 26 atoms in the primitive cell, and ended within 0.03 Å of the higher symmetry of space group Cmcm."]}, "run_times": {"this_property": ["Our DFT code, r²SCAN single point, 10 runs: from 29 s (26 atoms, 24 k-points) to 3.8 min (104 atoms, 1 k-point, spin-polarised) on 4 vCPUs (Intel Xeon), summing to 21 min.", "Our DFT code, r²SCAN single point (26 atoms, 120 k-points): 14 s on 16 vCPUs (AMD EPYC).", "Our DFT code, HSE06 single point (26 atoms, 24 k-points): 1.8 min on 16 vCPUs (AMD EPYC).", "Our DFT code, r²SCAN single point with band energies (26 atoms, 72 k-points, bands at 4 k-points): 9 s on 16 vCPUs (AMD EPYC).", "Our DFT code, r²SCAN single point with band energies (26 atoms, 72 k-points, bands at 14 k-points): 52 s on 4 vCPUs (Intel Xeon).", "Our DFT code, r²SCAN DFPT Γ-point phonons, permittivity and Born charges with their ground state (26 atoms, 48 k-points, further k-points of its own for the field's response): 2.1 min on 16 vCPUs (AMD EPYC).", "pydefect, finite-size charge corrections, 48 runs: 2 to 5 s each on 4 vCPUs, summing to 2.1 min.", "Its runs, timed or not, include those on the perfect crystal, and any on an element, but not those behind its hull of competing phases."]}}